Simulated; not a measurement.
{"formula": "TaV2Mo3", "space_group": "P4/mmm", "property": "orbital make-up of the electronic states", "method": {"name": "r²SCAN, with Löwdin's projections of the states", "program": "our DFT code", "known_error": "In our tests on 61 crystals, our DFT code and VASP agreed within 0.05 eV on a centre and 1 point on a share nine times in ten, but another choice of orbitals often changes a share by 10 to 60% of itself, and typically moves a centre by 0.1 eV, or by 0.3 for an early metal's d and 0.7 for a metal's p."}, "notes": ["Our DFT code projects the states on free atoms' orbitals, made orthogonal by Löwdin's method, and our own script averages over energy, so counts and shares are approximate.", "A shell's centre is the mean energy of the middle 80% of its filled states, over all its element's atoms, and its marks are the means around their 10% and 90% points. Its count includes its share of the bonds, so a formally empty shell has one too.", "Energies are from the Fermi level, and states are counted down to −17 eV. A shell may have gaps between its marks, so its centre is a mean and needn't be a level. Weight in a distant band can pull a mark far out, and the centre too.", "Densities of states are of both spins, and are converged to about 5%, except beside narrow peaks and in dips. Those at the Fermi level are averaged over about 0.1 eV, so beside a steep edge they take in its tail.", "The rest of the states lies in shells that aren't named, such as most elements' outer s, or in no orbital, as between the atoms. Most metals' empty p shells aren't projected on, so their neighbours' counts and shares take in part of that weight.", "These states are calculated without spin–orbit coupling, which would split Ta 5d."], "values": {"filled_shells": {"Ta 5d": {"electrons_per_atom": 3.9, "centre_eV": -2.23, "lower_mark_eV": -4.1, "upper_mark_eV": -0.5}, "V 3d": {"electrons_per_atom": 3.8, "centre_eV": -1.52, "lower_mark_eV": -3.4, "upper_mark_eV": -0.3}, "Mo 4d": {"electrons_per_atom": 5.4, "centre_eV": -2.07, "lower_mark_eV": -3.8, "upper_mark_eV": -0.5}}, "states_at_the_fermi_level_per_eV_per_atom": 0.66, "mean_states_per_eV_per_atom_in_ranges_from_the_fermi_level": {"−1.5 to 0 eV": 1.37, "−0.3 to 0 eV": 1.02, "0 to 0.3 eV": 0.53, "0 to 1.5 eV": 0.53}, "shares_at_the_fermi_level_percent": {"Mo 4d": 41, "V 3d": 31, "Ta 5d": 10, "the rest": 18}, "states_at_the_fermi_level_per_eV_per_atom_of_its_element": {"Ta 5d": 0.39, "V 3d": 0.62, "Mo 4d": 0.53}}, "structure": {"cell": {"a": 3.114, "c": 9.347}, "sites": [["Ta", "1a", 0, 0, 0], ["V", "2g", 0, 0, 0.3371], ["Mo", "1d", 0.5, 0.5, 0.5], ["Mo", "2h", 0.5, 0.5, 0.177]], "relaxed_in": "r²SCAN", "starting_structure": "a calculated one from the Alexandria database"}, "ground_state": {"method": "r²SCAN", "program": "our DFT code", "energy_above_hull_meV_per_atom": 36, "magnetic_order": "none"}, "notes_on_the_results": {"notes": ["Within 1.5 eV of the Fermi level the density of states, per eV and atom and averaged over about 0.1 eV, is highest (1.79) at −0.55 eV. It stays above half of that from −2.48 to −0.08 eV, which reaches beyond those 1.5 eV. Within 1.5 eV of the Fermi level it is lowest (0.44) at +1.20 eV."]}, "run_times": {"this_property": ["Our DFT code, r²SCAN single point with density of states (6 atoms, 484 k-points, 3,087-point k-mesh for the density of states): 30 s on 4 vCPUs (AMD EPYC)."]}}